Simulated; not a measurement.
{"material": "amorphous Y₄₇Hf₂₇Zr₂₆ oxide", "family": "amorphous high-κ oxides", "design": {"base": "Y", "second": "Zr", "second_percent": 26, "third": "Hf", "third_percent": 27, "fourth": null, "fourth_percent": 0, "nitrogen": 0}, "nominal_atomic_percent": {"Hf": 9.76, "O": 63.83, "Y": 17.0, "Zr": 9.4}, "method": "One cell of this glass, which learned potentials quenched from the melt and DFT then relaxed. One cell's values scatter about the glass's. Springs kept the hot anions from pairing. So fast a quench leaves more disorder than a real glass has, and the composition may really crystallise or unmix. VASP then calculated the cells in r²SCAN+rVV10 at one k-point, without spin. A cell counts as relaxed if no force is over 0.15 eV/Å. A learned potential proposes how the ions follow a strain or a field, and directions in which it slides are pinned. That can leave one cell's modulus a fifth too high. The moduli are Voigt's averages, an upper bound. Neighbours are counted within 1.32 times the cation's usual distance to its three nearest anions, and their means are over the cations. The mean bond length averages each kind of bond's median. The formation energy is from the elements' crystals and molecules, whose runs had their own cutoff and k-meshes, with no correction. The electrons' responses are plain r²SCAN's. The spectrum is of independent electrons on a finer mesh, with the empty bands raised by HSE06's shift. Tauc's line is fitted where α is 30,000 to 200,000 per cm, and no gap is given where it ends well below the cells' lowest transitions. The index is at 633 nm, from ε∞ in a finite field, with that spectrum's dispersion.", "check_against_measurements": {"summary": "Against measurements on dense films and bulk glasses of oxides and oxynitrides, this method's mean error, and its root-mean-square error in a change, were: density 1% low and 5% (45 cases); Young's modulus 18% low and 21% (29 cases); index 1% high and 3% (34 cases); dielectric constant κ 3% low and 37% (76 cases); Tauc gap 13% low and 23% (31 cases, and 1 with no value). Over amorphous materials of all sorts, they were 1% high and 2% for 50 bond lengths, and 1% high and 13% for 53 coordination numbers. No formation energy or thermal conductivity was compared.", "properties": {"density": {"bar": "met", "least_change_taken_as_resolved": "12%"}, "Young's modulus": {"bar": "missed, with an error in a change of 21% (23% among films), against a bar of 11% and 64% for predicting no change", "least_change_taken_as_resolved": "26%"}, "refractive index": {"bar": "missed, with an error in a change of 4.1% among films, against a bar of 3.5% and 19% for predicting no change", "least_change_taken_as_resolved": "7%"}, "dielectric constant κ": {"bar": "missed, with an error in a change of 37% (45% among films), against a bar of 15% and 90% for predicting no change", "least_change_taken_as_resolved": "57%"}, "Tauc gap": {"bar": "missed, with an error in a change of 23%, against a bar of 9% and 39% for predicting no change", "least_change_taken_as_resolved": "26%"}, "mean bond length": {"bar": "missed, with an error in a change of 2.7% among films, against a bar of 2% and 22% for predicting no change", "least_change_taken_as_resolved": "4%"}, "mean coordination number": {"bar": "missed, with an error in a change of 13% (15% among films), against a bar of 10% and 69% for predicting no change", "least_change_taken_as_resolved": "17%"}}}, "atoms_in_the_cell": {"Hf": 9, "O": 65, "Y": 18, "Zr": 10}, "density_g_per_cm3": 6.216, "youngs_modulus_gpa": 110.263, "mean_coordination": 6.216, "mean_bond_length_angstrom": 2.199, "formation_energy_ev_per_atom": -3.776, "static_dielectric_constant": 19.175, "refractive_index": 2.046, "tauc_gap_ev": 5.394, "bulk_modulus_gpa": 108.71, "shear_modulus_gpa": 41.423, "electronic_dielectric_constant": 4.061, "hse06_gap_between_levels_at_gamma_ev": 5.096, "failures": [], "structure_from_the_learned_potential": {"cubic_cell_side_angstrom": 11.138, "positions_angstrom": {"Hf": [[3.64, 2.574, 5.427], [9.843, 2.441, 4.724], [7.807, 9.747, 0.894], [7.563, 6.551, 3.035], [6.77, 4.093, 5.72], [2.803, 1.982, 10.461], [10.079, 5.848, 5.882], [2.929, 5.413, 5.883], [0.601, 10.257, 0.863]], "O": [[7.386, 10.695, 10.019], [9.787, 7.507, 6.95], [0.109, 6.455, 4.03], [9.377, 4.424, 4.501], [2.923, 1.275, 4.099], [5.415, 2.699, 4.48], [9.486, 5.345, 10.16], [8.635, 8.88, 2.478], [5.215, 7.492, 8.248], [7.936, 2.726, 10.401], [9.14, 6.077, 1.71], [1.729, 3.637, 9.909], [8.401, 10.955, 7.277], [9.682, 3.358, 1.155], [6.783, 2.943, 7.605], [1.066, 5.815, 1.492], [2.149, 3.526, 6.744], [0.378, 3.001, 3.695], [5.922, 2.461, 1.689], [1.08, 10.869, 2.711], [3.112, 0.68, 0.858], [0.488, 1.221, 0.538], [9.893, 1.318, 9.318], [2.094, 0.97, 8.939], [11.002, 10.0, 8.174], [4.841, 4.492, 6.412], [7.961, 0.699, 1.138], [6.817, 10.831, 4.611], [3.577, 7.06, 5.005], [4.047, 9.827, 5.189], [6.484, 5.232, 4.094], [1.626, 10.913, 6.208], [6.174, 7.703, 2.309], [5.861, 10.395, 1.457], [3.136, 4.274, 4.225], [8.842, 7.164, 4.523], [5.495, 10.007, 7.402], [9.814, 10.383, 0.11], [1.293, 6.239, 9.892], [6.827, 5.359, 9.881], [6.714, 5.175, 1.545], [7.714, 8.682, 8.188], [4.039, 5.65, 10.299], [2.79, 8.714, 7.513], [7.792, 2.398, 5.2], [1.312, 8.664, 4.411], [3.111, 5.68, 7.922], [8.079, 5.232, 6.832], [4.524, 8.409, 10.641], [6.289, 8.102, 5.232], [3.423, 9.197, 2.538], [4.658, 10.874, 9.903], [9.753, 8.144, 9.761], [10.177, 2.212, 6.658], [7.147, 8.229, 10.839], [3.769, 5.947, 1.752], [2.855, 3.283, 1.169], [4.562, 2.675, 9.924], [0.221, 8.43, 1.73], [4.421, 1.408, 6.806], [2.03, 9.364, 10.945], [1.031, 6.16, 6.465], [10.144, 9.535, 5.132], [9.317, 1.227, 3.34], [10.457, 4.702, 7.678]], "Y": [[6.599, 0.849, 6.547], [5.12, 4.453, 8.69], [5.521, 9.378, 3.551], [0.622, 8.668, 6.618], [3.052, 7.482, 9.276], [10.701, 6.932, 0.059], [0.313, 0.882, 7.7], [4.944, 4.116, 2.703], [3.447, 10.894, 7.736], [8.421, 6.675, 8.684], [7.168, 1.359, 3.206], [1.649, 1.866, 2.411], [8.868, 3.142, 8.255], [6.146, 1.356, 10.979], [8.171, 9.091, 5.969], [5.612, 6.671, 0.353], [2.294, 7.202, 2.995], [10.68, 4.755, 2.706]], "Zr": [[8.176, 4.518, 0.267], [2.494, 5.044, 0.303], [10.346, 8.352, 3.586], [6.002, 9.252, 9.289], [1.237, 4.756, 8.246], [3.862, 9.98, 0.637], [9.175, 10.018, 9.022], [2.314, 10.412, 4.353], [4.696, 8.218, 6.403], [9.587, 1.529, 0.202]]}}, "structure_relaxed_by_dft": {"cubic_cell_side_angstrom": 11.128, "positions_angstrom": {"Hf": [[3.634, 2.58, 5.432], [9.842, 2.441, 4.714], [7.805, 9.732, 0.885], [7.556, 6.537, 3.033], [6.759, 4.083, 5.715], [2.784, 1.983, 10.46], [10.057, 5.841, 5.881], [2.914, 5.403, 5.873], [0.615, 10.258, 0.861]], "O": [[7.378, 10.683, 10.025], [9.786, 7.499, 6.948], [0.1, 6.455, 4.036], [9.363, 4.42, 4.489], [2.925, 1.275, 4.095], [5.42, 2.692, 4.485], [9.491, 5.352, 10.149], [8.605, 8.861, 2.484], [5.227, 7.479, 8.243], [7.944, 2.712, 10.388], [9.132, 6.082, 1.701], [1.724, 3.638, 9.903], [8.385, 10.974, 7.273], [9.676, 3.363, 1.16], [6.767, 2.942, 7.586], [1.058, 5.818, 1.491], [2.152, 3.516, 6.737], [0.396, 3.022, 3.713], [5.909, 2.457, 1.685], [1.073, 10.87, 2.71], [3.093, 0.669, 0.859], [0.504, 1.228, 0.527], [9.891, 1.288, 9.323], [2.095, 0.955, 8.938], [10.988, 9.988, 8.156], [4.819, 4.476, 6.39], [7.942, 0.691, 1.14], [6.825, 10.818, 4.6], [3.568, 7.055, 5.001], [4.051, 9.823, 5.191], [6.47, 5.228, 4.098], [1.622, 10.901, 6.2], [6.154, 7.68, 2.308], [5.854, 10.366, 1.45], [3.13, 4.268, 4.212], [8.828, 7.151, 4.527], [5.498, 9.998, 7.392], [9.808, 10.376, 0.143], [1.292, 6.237, 9.885], [6.824, 5.341, 9.876], [6.715, 5.161, 1.555], [7.721, 8.692, 8.176], [4.038, 5.638, 10.283], [2.792, 8.698, 7.505], [7.797, 2.397, 5.183], [1.305, 8.663, 4.407], [3.107, 5.679, 7.907], [8.07, 5.23, 6.826], [4.529, 8.392, 10.639], [6.289, 8.094, 5.225], [3.416, 9.207, 2.546], [4.657, 10.853, 9.894], [9.74, 8.162, 9.762], [10.162, 2.195, 6.648], [7.148, 8.208, 10.825], [3.763, 5.95, 1.745], [2.852, 3.28, 1.168], [4.553, 2.662, 9.91], [0.228, 8.432, 1.738], [4.414, 1.412, 6.808], [2.031, 9.331, 10.933], [1.022, 6.148, 6.466], [10.136, 9.531, 5.134], [9.336, 1.256, 3.284], [10.448, 4.671, 7.657]], "Y": [[6.582, 0.848, 6.52], [5.107, 4.442, 8.677], [5.522, 9.364, 3.546], [0.626, 8.655, 6.609], [3.048, 7.482, 9.277], [10.688, 6.942, 0.065], [0.322, 0.879, 7.69], [4.937, 4.119, 2.706], [3.446, 10.882, 7.724], [8.4, 6.681, 8.687], [7.17, 1.366, 3.197], [1.651, 1.876, 2.417], [8.859, 3.119, 8.243], [6.141, 1.357, 10.963], [8.163, 9.09, 5.968], [5.61, 6.654, 0.354], [2.28, 7.205, 2.992], [10.67, 4.754, 2.702]], "Zr": [[8.174, 4.517, 0.26], [2.49, 5.046, 0.305], [10.33, 8.347, 3.584], [6.003, 9.244, 9.278], [1.229, 4.769, 8.247], [3.871, 9.971, 0.632], [9.171, 10.038, 9.016], [2.318, 10.406, 4.338], [4.691, 8.206, 6.398], [9.575, 1.525, 0.225]]}}, "run_times": ["melt and quench on the learned potential PET-MAD-S 1.6 (with VASP's single points, to correct its pressure), 6 runs (97 to 102 atoms): 7,887 to 11,535 s each on 4 vCPUs (AMD EPYC).", "r²SCAN+rVV10 relaxation in VASP, 6 runs (97 to 102 atoms): 309 to 1,495 s each on 16 vCPUs (AMD EPYC, Intel Xeon).", "r²SCAN response to a field in VASP, 4 runs (97 to 102 atoms): 1,194 to 2,996 s each on 16 vCPUs (AMD EPYC, Intel Xeon).", "r²SCAN+rVV10 force constants in VASP, 4 runs (97 to 102 atoms): 559 to 823 s each on 16 vCPUs (AMD EPYC).", "r²SCAN+rVV10 elastic constants in VASP, 6 runs (97 to 102 atoms): 879 to 1,865 s each on 16 vCPUs (AMD EPYC).", "HSE06 levels in VASP, 4 runs (97 to 102 atoms): 279 to 501 s each on 16 vCPUs (AMD EPYC).", "r²SCAN optical spectrum in VASP, 4 runs (97 to 102 atoms): 802 to 942 s each on 16 vCPUs (AMD EPYC, Intel Xeon)."]}